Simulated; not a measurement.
{"fragment": "Al(CH3O)(CH3)2", "formula": "AlC3H9O", "face": "Al₃Ta(110)", "about": "Part of a network of reactions for the thermal atomic layer deposition of Al3Ta on itself. The slab was cut from the crystal at rev-vdW-DF2's lattice (a = 3.846, c = 8.550 Å), and is 8.1 Å thick, with its lowest 57% of atoms held and Al outermost. In rev-vdW-DF2 it had the lowest surface energy of 23 endings of 9 low-index faces that aren't polar, each in its smallest cell, at chemical potentials midway between those of the film's equilibria with its two neighbouring solids. In rev-vdW-DF2's tests of this slab with Cl, CO and an adatom, a finer k-mesh than the energies' moved an energy of adsorption by up to 0.01 eV (0.7%), a wider cell (where the site was the same) by 0.01 eV (0.6%), and more held layers by 0.04 eV (2.3%), where the percentages are of those energies' mean size.", "method": "Plane-wave PAW DFT. rev-vdW-DF2 made the structures and vibrations, from starts that learned potentials proposed, and r²SCAN+rVV10, optB88-vdW and RPBE are single points on those structures. optB88-vdW is close kin to rev-vdW-DF2, so their agreement shows little, and RPBE has no dispersion, so it binds large fragments too weakly. A star marks what is adsorbed. Each fragment is alone in its cell on a clean face, where a film that grows is crowded and rough. Energies are electronic, with no zero-point energy unless they say so. The slab is Al66Ta18, with its lowest 48 atoms held, in a cell of 1.40 nm² by 25 Å, with a dipole correction. Its k-mesh is 2×2 shifted for structures and 3×3 for energies, which are extrapolated from a Gaussian smearing of 0.2 eV. Each energy had a search for lower electronic states. rev-vdW-DF2's also tested for a magnet, and the other methods have spin only where it found one. Free molecules and solids were relaxed in rev-vdW-DF2 too, in cells and meshes of their own, and each method has one cutoff for them and the slab. Atoms count as bonded within 1.22 times the sum of their covalent radii plus 0.1 Å, and hollows of different stacking aren't told apart. Wavenumbers are with the slab held still, so by the reduced mass the stretch of a bond to one of its atoms is too low, by up to about half where that atom is much the lighter.", "search": "The learned potential PET-MAD relaxed 112 starts, which were made by docking it at random sites. It then tried 96 changes to the lowest. Another learned potential relaxed 144 more starts. DFT relaxed 5 of the proposed structures.", "known_errors": ["Against 9 binding energies of H, O and small molecules on Ru, Rh and Ir, derived from measurements, the mean absolute error was 0.33 eV (29% of the mean size) in rev-vdW-DF2, 0.49 (43%) in r²SCAN+rVV10, 0.33 (29%) in optB88-vdW and 0.29 (25%) in RPBE. In rev-vdW-DF2, all of them were too strong. RPBE's error is mostly that of NH₃ and two alkanes, which it binds too weakly or not at all. In rev-vdW-DF2, 7 differences between them of over 0.2 eV (0.61 on average) were 25% off, and 100% had the right sign. So rev-vdW-DF2 missed our pass mark (0.2 eV and 25%, with differences under 50% off and 85% right in sign). Trends between faces are barely tested. No measured case had a halogen, a precursor or a large ligand, or was on Mo or a compound.", "In all 26 whole reactions that were checked against tabulated enthalpies (of metal halides, carbonyls and RuO₄), all four methods put the way from the gaseous precursor to the film too far uphill, by a mean 1.6 to 1.9 eV a molecule (47% to 57% of the mean size). Their spread doesn't show this error, and how it's shared among the steps is unknown.", "A random 75 early fragments were searched again, about three times as hard and from another seed. In rev-vdW-DF2 that found a state over 0.1 eV lower (3% of a mean formation energy) in 6 of them, by at most 0.8 eV. The larger ones among them had had about 50 to 65 starts on PET-MAD, where later ones have 112."], "first_starts_that_became_something_else_on_PET-MAD": {"Al(CH3O)(CH3)* + CH3*": 5}, "adsorption_energy_eV": {"reaction": "Al(CH3O)(CH3)2(g) → Al(CH3O)(CH3)2*", "rev-vdW-DF2": -2.0, "r²SCAN+rVV10": -2.24, "optB88-vdW": -1.99, "RPBE": -0.99, "range": "1.25 eV, 69% of their mean size (0.25 eV without RPBE)", "signs": "agree"}, "formation_energy_eV": {"reaction": "Al(solid) + 3 CH4(g) + H2O(g) → Al(CH3O)(CH3)2* + 2.5 H2(g)", "rev-vdW-DF2": -0.34, "r²SCAN+rVV10": -0.36, "optB88-vdW": -0.6, "RPBE": 0.98, "range": "1.58 eV, 277% of their mean size (0.26 eV without RPBE)", "signs": "differ, but only by RPBE's"}, "desorption": {"about": "Whole, by detailed balance with an ideal gas, assuming that every collision sticks with no barrier, on 15 sites a nm². It may react sooner. The adsorbate's atoms vibrate harmonically on a rigid slab, with imaginary modes and those under 50 cm⁻¹ raised to that, which understates the entropy of what is loosely bound.", "°C": [200, 300, 400], "rev-vdW-DF2_zero_point_change_on_adsorbing_eV": 0.02, "free_energy_of_adsorption_at_10_Pa_eV": {"rev-vdW-DF2": [-0.53, -0.23, 0.06], "r²SCAN+rVV10": [-0.77, -0.48, -0.18], "optB88-vdW": [-0.52, -0.22, 0.07], "RPBE": [0.48, 0.78, 1.07]}, "log10_rate_constant_per_s": {"rev-vdW-DF2": [-1.7, 1.9, 4.3], "r²SCAN+rVV10": [-4.3, -0.3, 2.5], "optB88-vdW": [-1.6, 1.9, 4.4], "RPBE": [9.0, 10.7, 11.9], "range": [13.3, 11.0, 9.4], "range_without_RPBE": [2.7, 2.2, 1.9]}}, "in_rev-vdW-DF2": {"bonded": "Al to 4 Al and 1 Ta; C to 1 Al; O to 1 Al", "bonds_to_the_slab_Å": {"Al1–Al(s)": [2.71, 2.9, 3.02, 3.13], "Al1–Ta(s)": [2.79], "C2–Al(s)": [2.17], "O14–Al(s)": [1.9]}, "own_bonds_Å": {"Al1–C2": 2.3, "Al1–C6": 1.98, "Al1–O14": 1.88, "C10–O14": 1.44}, "bader_charge_e": -0.79, "bader_charges_e": {"Al1": 1.72, "C2": -0.86, "C6": -0.7, "C10": 0.47, "O14": -1.46}, "work_function_eV": {"clean": 4.01, "with_it": 3.67}, "d_band_centre_of_the_bonded_atoms_when_clean_eV": 0.47, "largest_move_of_a_slab_atom_Å": 0.19, "wavenumbers_cm-1": "69 82 89 95 107 131 135 149 166 170 207 223 250 363 387 475 535 591 620 635 659 1000 1130 1157 1183 1195 1384 1393 1395 1404 1422 1441 1446 2896 2909 2920 2950 2972 2980 2989 2991 3013", "poses_and_their_eV_above_it_on_the_structures_mesh": [["Al to 4 Al and 1 Ta; C to 1 Al; O to 1 Al", 0.0], ["Al to 2 Al and 1 Ta; C to 1 Al; O to 1 Al", 0.03]], "structure_Å": "Al1 0.00 0.00 1.52; C2 1.44 -1.61 2.31; H3 2.47 -1.23 2.44; H4 0.85 -1.25 3.17; H5 1.47 -2.70 2.49; C6 -1.40 -0.11 2.91; H7 -2.32 0.43 2.61; H8 -1.07 0.34 3.87; H9 -1.70 -1.15 3.13; C10 1.78 1.86 3.07; H11 1.18 1.59 3.95; H12 1.97 2.94 3.08; H13 2.74 1.32 3.12; O14 1.07 1.50 1.88; Ta(s) -0.17 0.10 -1.26; Al(s) 1.24 -2.02 0.19; Al(s) -1.54 2.22 -0.08; Al(s) -1.54 -2.05 -0.07; Al(s) 1.26 2.21 0.13"}, "run_times": ["a search for a fragment's poses with the learned potential PET-MAD (98 atoms): 1,369 s on 16 vCPUs (Intel Xeon).", "relaxations with a learned potential, and not DFT (98 atoms): 28 s on one shared H100.", "rev-vdW-DF2 relaxation of a slab, 6 runs (84 to 98 atoms): 35 to 904 s each on 16 vCPUs (AMD EPYC, Intel Xeon).", "rev-vdW-DF2 single point on a slab, with a search for lower electronic states, 4 runs (84 to 98 atoms): 18 to 301 s each on 16 vCPUs (AMD EPYC).", "r²SCAN+rVV10 single point on a slab, with a search for lower electronic states, 2 runs (84 to 98 atoms): 126 to 180 s each on 16 vCPUs (AMD EPYC).", "optB88-vdW single point on a slab, with a search for lower electronic states, 2 runs (84 to 98 atoms): 29 to 72 s each on 16 vCPUs (AMD EPYC).", "RPBE single point on a slab, with a search for lower electronic states, 2 runs (84 to 98 atoms): 28 to 48 s each on 16 vCPUs (AMD EPYC).", "rev-vdW-DF2 force constants of an adsorbate by finite differences in the DFT code, 3 runs (98 atoms): 341 to 628 s each on 16 vCPUs (AMD EPYC, Intel Xeon)."]}